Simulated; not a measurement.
{"formula": "BaCeBr6", "space_group": "Cc", "property": "band gap", "method": {"name": "HSE06, without phonons or spin–orbit coupling, but for the values that name the coupling", "program": "dft", "known_error": "In our three tests on gaps that end in an empty f level, HSE06 without spin–orbit coupling lay 0 to 1.1 eV above the measured optical gap."}, "notes": ["The remaining notes are on the crystal's structure and ground state.", "r²SCAN leaves the 4f electron of trivalent Ce at the Fermi level, which can make an insulator a metal. A partly filled 4f shell has several states in r²SCAN, and a calculation can end in one that is up to 0.1 eV per atom above the lowest."], "caution": "The crystal's structure or ground state is in some doubt; see the notes after the results.", "structure": {"cell": {"a": 7.707, "b": 12.979, "c": 12.223, "beta": 101.42}, "sites": [["Ba", "4a", 0, 0.082, 0], ["Ce", "4a", 0.0268, 0.4178, 0.0895], ["Br", "4a", 0.1851, 0.2959, 0.9471], ["Br", "4a", 0.0766, 0.4139, 0.4567], ["Br", "4a", 0.2002, 0.1241, 0.4535], ["Br", "4a", 0.3751, 0.449, 0.2166], ["Br", "4a", 0.3529, 0.0589, 0.1969], ["Br", "4a", 0.4581, 0.257, 0.7009]], "relaxed_in": "r²SCAN+rVV10", "starting_structure": "a guess, made by putting other elements into another crystal's structure, and relaxing or resizing it with learned potentials"}, "values": {"band_gap_eV": 2.44, "gap_type": "direct", "valence_top_at": "Γ", "conduction_bottom_at": "Γ", "least_direct_gap_eV": 2.44, "band_gap_with_spin_orbit_eV": 2.35}, "ground_state": {"method": "r²SCAN+rVV10", "program": "dft", "energy_above_hull_meV_per_atom": 52, "band_gap_eV": 1.31, "magnetic_order": "none"}, "notes_on_the_results": {"notes": ["The gap with spin–orbit coupling is HSE06's, less the 0.09 eV that the coupling takes from the gap in r²SCAN on this structure.", "The remaining notes are on the crystal's structure and ground state.", "The crystal's relaxation moved far from the starting structure.", "The crystal's strongest bonds, judged by their lengths, formed layers before its relaxation, and now form a three-dimensional network.", "Its Ce comes out tetravalent, with no moment, which is doubtful in a compound without N, O, F or Cl: in our tests Ce was trivalent in all 30 such compounds that had a gap and a measured structure, though most of their formulas ask for that. So the real crystal, if it exists, may have moments on Ce, and then a narrower gap or none, whatever the method's usual error."]}, "run_times": {"this_property": ["HSE06 single point with band energies (16 atoms, 30 k-points, bands at 4 k-points): 8.7 min on 32 vCPUs (Intel Xeon).", "r²SCAN single point (16 atoms, 18 k-points): 29 s on 4 vCPUs (Intel Xeon).", "r²SCAN single point (16 atoms, 63 k-points): 14 s on 16 vCPUs (AMD EPYC).", "r²SCAN single point with band energies (16 atoms, 18 k-points, bands at 51 k-points): 20 s on 16 vCPUs (AMD EPYC).", "r²SCAN single point with band energies (16 atoms, 18 k-points, bands at 5 k-points): 47 s on 4 vCPUs (Intel Xeon).", "r²SCAN+SOC single point with band energies (16 atoms, 18 k-points, with a search for the band edges over many further k-points): 1.8 min on 16 vCPUs (AMD EPYC).", "Together these used 5.4 vCPU-hours.", "Of these, the runs added for a study of the band edges with spin–orbit coupling (methods run: r²SCAN, r²SCAN+SOC) used 42 vCPU-minutes.", "A calculation may also rest on runs that weren't added for it."]}}